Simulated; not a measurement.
{"formula": "SrP2", "space_group": "P2_1/c", "property": "band gap under pressure", "method": {"name": "r²SCAN, from cells of slightly less and more volume with the shape and atoms relaxed, at 0 K", "program": "dft", "known_error": "In our tests of r²SCAN on nine mostly stiff crystals without moments, the gap's dE/d ln V was on average 1.0 eV from the measured one and its dE/dP 7 meV per GPa, though a soft crystal's error per GPa can be many times that."}, "structure": {"cell": {"a": 6.153, "b": 11.945, "c": 7.502, "beta": 126.83}, "sites": [["Sr", "2a", 0, 0, 0], ["Sr", "4e", 0.2907, 0.1667, 0.687], ["P", "4e", 0.1607, 0.6932, 0.3324], ["P", "4e", 0.2915, 0.6318, 0.9346], ["P", "4e", 0.4307, 0.6017, 0.2829]], "relaxed_in": "r²SCAN", "starting_structure": "a calculated one from the Materials Project"}, "values": {"gap_slope_with_pressure_meV_per_GPa": -56.3, "gap_slope_with_log_volume_eV": 2.34, "least_direct_gap_slope_with_log_volume_eV": 2.39, "hydrostatic_bulk_modulus_GPa": 41.6}, "ground_state": {"method": "r²SCAN", "program": "dft", "energy_above_hull_meV_per_atom": 0, "band_gap_eV": 1.05, "magnetic_order": "none"}, "notes_on_the_results": {"notes": ["With 2% less and more volume (steps of 0.02 in ln V), and the shape and atoms relaxed, the pressure changes by +0.88 and −0.79 GPa, which is a bulk modulus of 41.6 GPa. Each 1% of volume changes a by 0.33%, b by 0.42% and c by 0.31%, and the angles too.", "The r²SCAN gap changes by −47 meV when squeezed and by +46 meV when stretched, so dE/d ln V is 2.34 eV and dE/dP is −56.3 meV per GPa.", "The least direct gap changes by −50 meV when squeezed and by +46 meV when stretched, so its dE/d ln V is 2.39 eV and its dE/dP is −57.6 meV per GPa.", "The remaining notes are on the crystal's structure and ground state.", "At its size, the gap in r²SCAN is typically 20 to 40% too narrow, by our tests, and can be under half the real one."]}, "run_times": {"this_property": ["r²SCAN relaxation in a fixed cell, 7 runs (18 atoms, 108 k-points): from 18 s (3 steps) to 71 s (6 steps) on 16 vCPUs (AMD EPYC), summing to 4.8 min.", "r²SCAN single point with band energies, 3 runs (18 atoms, bands at 39 k-points): from 9 s (20 k-points) to 9 s (18 k-points) on 16 vCPUs (AMD EPYC), summing to 27 s.", "Together these used 85 vCPU-minutes."]}}